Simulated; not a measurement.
{"formula": "Ba2TmCu3O7", "space_group": "Pmmm", "property": "surface energy and work function", "of": {"face": "(0 1 0)", "terminations": ["Cu3O4, with Ba2TmO3 at 1.93 Å beneath it as cut", "Ba2TmO3, with Cu3O4 at 1.93 Å beneath it as cut"]}, "method": {"name": "r²SCAN on a slab", "program": "our DFT code", "known_error": "In our r²SCAN tests on four faces of Fe and Ni, work functions were 0.25 to 1.0 eV too low, and Fe's mean surface energy matched measurement; other magnets' are untested."}, "notes": ["The slab was started in the crystal's magnetic order, and no other was tried at the face.", "The surface stress is rough: in our test on one face of a metal, it went from 0.8 to 1.9 N/m with the mesh and the thickness.", "The moments are sizes, for each element's outermost atoms, however deep those lie. Each is within a sphere whose radius is about 0.4 of its atom's shortest bond, so a change in that bond at the face changes the value by that alone.", "The cut breaks 13.6 Ba–O (2.72 to 3.00 Å), 6.8 Cu–O (1.93 to 1.95 Å) and 4.5 Tm–O (2.37 Å) bonds per nm², for the two new faces together.", "The slab's two sides differ, so its energy and stress are their means, and any pair of numbers is in the order of the terminations.", "The slab is bare and stoichiometric. A learned potential (PET-OMat) chose its cut and starting positions, from which r²SCAN relaxed it, with its middle held. A reconstruction may have been missed, and no other thickness was tried.", "The remaining notes are on the crystal's structure and ground state.", "Tm is calculated as trivalent, with its 4f electrons held in the core, so their moment and levels are left out. Its PAW file is pslibrary's, regenerated with an added f projector that was set by agreement with VASP.", "Without a U, r²SCAN can turn an insulating oxide or halide with moments into a metal.", "r²SCAN can give a metal moments that are too large, or that the real one lacks, and can choose the wrong order."], "structure": {"cell": {"a": 3.798, "b": 3.854, "c": 11.609}, "sites": [["Ba", "2q", 0, 0, 0.3169], ["Tm", "1a", 0, 0, 0], ["Cu", "1h", 0.5, 0.5, 0.5], ["Cu", "2t", 0.5, 0.5, 0.1425], ["O", "1d", 0.5, 0, 0.5], ["O", "2r", 0, 0.5, 0.1187], ["O", "2s", 0.5, 0, 0.1193], ["O", "2t", 0.5, 0.5, 0.3405]], "relaxed_in": "r²SCAN", "starting_structure": "a calculated one from the Materials Project", "slab": {"atoms": 78, "thickness_A": 11.6, "surface_cell": {"a": 7.6, "b": 12.21, "gamma": 108.1}}}, "values": {"mean_surface_energy_J_per_m2": 1.17, "work_function_eV": [6.24, 2.43], "mean_tensile_surface_stress_averaged_over_directions_N_per_m": 2.6, "outer_atoms_move_out_from_slab_middle_A": [{"Cu": -0.04, "O": {"least": -0.12, "greatest": 0.21}}, {"O": 0.05, "Ba": -0.07, "Tm": -0.23}], "moment_within_spheres_of_topmost_atoms_μB": [{"Cu": 0.5}, {"Cu": {"least": 0.11, "greatest": 0.49}}], "their_moment_within_spheres_in_the_crystal_μB": [{"Cu": {"least": 0, "greatest": 0.42}}, {"Cu": {"least": 0, "greatest": 0.42}}]}, "ground_state": {"method": "r²SCAN", "program": "our DFT code", "energy_above_hull_meV_per_atom": 14, "magnetic_order_without_4f_moments": "antiferromagnetic"}, "run_times": {"this_property": ["The learned potential PET-OMat, first guess at the structure, which DFT may not use (26 atoms): 10 s on 4 vCPUs (AMD EPYC).", "The learned potential PET-OMat, screening and relaxations of candidate slabs, 4 runs: from 46 s (at most 96 atoms, 1 face) to 9.1 min (at most 140 atoms, 6 faces) on 16 vCPUs, summing to 14 min.", "Our DFT code, r²SCAN relaxation in a fixed cell, 6 runs (spin-polarised, cell with vacuum): from 67 s (26 atoms, 49 k-points, 4 steps) to 15 min (78 atoms, 15 k-points, 13 steps) on 16 vCPUs (AMD EPYC), summing to 43 min.", "Our DFT code, r²SCAN single point, 8 runs (spin-polarised): from 76 s (26 atoms, 100 k-points, cell with vacuum) to 12 min (78 atoms, 40 k-points, cell with vacuum) on 16 vCPUs, summing to 46 min.", "Together these used 28 vCPU-hours.", "These runs were for 5 cuts of its faces together."]}}